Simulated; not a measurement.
{"material": "amorphous SiO₂/largely crystalline HfO₂ with an oxide layer of 50% Mo and 50% Tm", "family": "dipole layers between amorphous silica and largely crystalline hafnia", "design": {"dopant": "Mo", "codopant": "Tm", "share": 50}, "added_cations_1e14_per_cm2": {"Mo": 3.63, "Tm": 3.63}, "method": "Learned potentials made this structure. NEP89 quenched the two films, and PET-MAD relaxed them, and then, with every mass set to 25 u, melted the middle of the stack at 5000 K, held it at 3200 K for 4.5 ps, cooled it to 1400 K in 9 ps and then to 100 K, and relaxed it. r²SCAN in our DFT code at 500 eV (PAW, Γ point, dipole correction) then relaxed it for up to 12 steps, towards 0.12 eV/Å. Atoms tagged 0 stayed where the potentials put them, and those tagged 2 moved as one body. The undoped stacks' and crystalline oxides' values were calculated beforehand in our DFT code, with the same PAW files. A threshold shift is the vacuum step of a blank, which is the same stack with a layer of HfO₂, less this stack's. The learned potential is poor for open 4f shells, so it melted Lu in place of Tm, and only the DFT relaxation tells the two apart. There Tm is trivalent, with its 4f electrons held in the core, so their levels are left out of the gap.", "check_against_measurements": "This method missed its check: for six elements, differences between mean shifts were 0.32 V off, where 0.25 was allowed and predicting no change gives 0.44. That supports a large change's direction, and not its size. The other quantities are unchecked. No measured shift was compared for Mo. No measured shift was compared for Tm.", "limits": "There is no silicon channel, gate metal or fixed charge, and the layer was put at the interface by hand. The potentials have no explicit long-range electrostatics. PET-MAD's energies favour large dipoles more than r²SCAN's do, so it probably exaggerates differences between layers. The slab's free faces can set its gap. The melt's height is fixed by an assumed volume for each oxide, which the added thickness mostly repeats.", "note": "This is one small glass. Its step scatters from glass to glass by 0.6 to 1.2 V, depending on the layer, so only the mean of many is a prediction. A state's shares are as our DFT code divides it among the atoms, and another division would give other shares.", "caution": "Some of these results are doubtful; see the notes after them.", "zero_of_the_shifts": "The blank only adds HfO₂ to HfO₂, which should shift nothing, yet its vacuum step lies 0.26 ± 0.05 V from that of the stack with no layer, for an unknown cause. So the zero of these shifts is unsure by about that much, and those from the blank were mostly more negative than the measured ones. This layer's mean shift is negative from the blank and positive from the stack with no layer, so the calculation doesn't show which way it moves a threshold.", "threshold_shift_of_all_cells_V": {"mean": -0.023, "standard_error": 0.073, "cells": 126, "mean_from_the_stack_with_no_layer": 0.239}, "r2SCAN": {"vacuum_step_hafnia_less_silica_eV": -0.996, "slab_gap_eV": 2.205, "highest_filled_state_shares": {"O": 0.95, "Si": 0.0, "Hf": 0.04, "Mo": 0.0, "Tm": 0.0}, "lowest_empty_state_shares": {"O": 0.38, "Si": 0.0, "Hf": 0.05, "Mo": 0.57, "Tm": 0.0}, "threshold_shift_V": 0.08, "largest_force_left_eV_per_angstrom": 0.107, "dopants": {"Mo": {"effective_coordination_number": 4.35, "oxygen_bond_angstrom": 1.818, "share_of_its_oxygens_on_Si": 0.05, "share_of_its_oxygens_on_Hf": 0.63}, "Tm": {"effective_coordination_number": 5.98, "oxygen_bond_angstrom": 2.269, "share_of_its_oxygens_on_Si": 0.33, "share_of_its_oxygens_on_Hf": 0.48}}, "Si_O_Si_bridges": 45, "oxygens_on_one_Si": 6, "O_O_bonds": 0}, "structure_from_the_learned_potentials": {"cell_angstrom": [10.5, 10.5, 30.0], "elements": "O O O O O O O O O O Si O O Si O Si O Si Si Si O O Si O Si Si O O O O O O O O O Si Si Si Si O O O O Si Si Si Si O O O O O O Si O Si Si Si O Si Si O O O Si O O O O O O O O O Hf O O Hf O O O O Hf Hf O Hf Hf O O O O O O O Hf Hf Hf O O O Hf O O O O Hf O O O O O Hf Hf O O O O Hf O O O Hf Hf O O Hf Hf O O O Hf O Hf O O Hf Hf O Hf O Hf O O O O O Mo O O Mo O Tm Tm O O O O O O Tm O Mo O O O O O Tm Mo O", "tags": "11111101011001100110110011000111111010000000110010101101010001010100000021221212222211112112111112211221111222121222221121212211222221111121221111111111111111111111111111", "positions_angstrom": [[3.32, 4.916, 12.725], [2.195, 7.213, 12.251], [8.998, 9.731, 10.653], [0.619, 0.833, 10.534], [8.957, 5.264, 11.459], [9.921, 3.42, 10.125], [4.453, 9.65, 6.818], [5.699, 1.404, 13.36], [8.537, 1.467, 6.37], [7.552, 8.633, 12.568], [3.633, 6.44, 12.161], [7.376, 3.233, 5.057], [0.946, 4.693, 7.059], [3.044, 3.324, 12.499], [5.665, 0.446, 10.784], [6.876, 3.673, 8.98], [5.668, 2.308, 6.582], [4.772, 1.116, 12.005], [0.76, 2.508, 10.301], [7.638, 4.477, 6.098], [6.999, 4.494, 10.333], [7.043, 2.082, 9.32], [7.037, 1.801, 5.842], [3.736, 7.984, 8.878], [7.445, 4.793, 11.866], [10.115, 10.233, 9.632], [4.227, 7.091, 6.471], [0.634, 2.072, 6.65], [2.06, 8.692, 6.952], [9.439, 0.05, 16.143], [2.742, 2.468, 13.832], [4.114, 6.146, 10.628], [3.48, 0.222, 12.318], [0.735, 5.756, 10.653], [10.028, 7.707, 11.954], [10.15, 5.696, 7.082], [9.131, 9.062, 12.17], [1.544, 3.213, 7.388], [5.978, 0.838, 9.229], [6.539, 0.26, 5.465], [0.088, 8.867, 8.784], [5.784, 6.479, 8.447], [7.687, 3.846, 7.596], [4.573, 2.698, 7.708], [6.305, 7.639, 12.131], [4.909, 7.141, 9.635], [0.469, 8.68, 7.202], [9.09, 5.178, 5.957], [6.802, 6.137, 12.427], [5.279, 3.87, 8.622], [4.772, 7.46, 12.802], [10.352, 9.984, 6.426], [1.628, 2.875, 11.639], [6.38, 2.694, 14.161], [9.738, 0.863, 8.557], [0.69, 6.616, 12.057], [5.798, 6.813, 6.84], [9.859, 5.074, 10.106], [4.536, 1.378, 8.664], [9.944, 0.983, 6.956], [3.575, 8.362, 7.288], [6.662, 5.531, 17.144], [6.461, 5.6, 6.011], [1.106, 0.014, 19.173], [6.073, 9.755, 6.682], [5.974, 7.96, 10.559], [9.519, 5.755, 8.576], [6.605, 8.215, 6.53], [3.15, 3.108, 7.047], [6.627, 10.364, 8.097], [1.504, 2.949, 8.976], [10.481, 7.232, 6.685], [4.718, 1.508, 23.126], [3.151, 5.396, 17.74], [1.216, 8.229, 24.515], [1.213, 9.483, 22.932], [1.774, 0.149, 14.926], [6.464, 5.645, 23.415], [4.423, 8.055, 18.742], [1.218, 6.758, 23.128], [6.464, 4.27, 24.885], [8.212, 9.485, 22.932], [9.965, 5.646, 23.415], [4.717, 2.978, 24.517], [1.232, 7.733, 19.197], [10.097, 6.426, 19.54], [8.305, 4.162, 17.34], [9.718, 5.424, 21.234], [8.215, 6.76, 23.125], [9.994, 8.083, 20.988], [10.428, 1.954, 14.098], [1.218, 4.232, 22.935], [6.46, 8.683, 17.423], [8.119, 5.244, 19.148], [1.582, 4.074, 17.881], [1.212, 9.208, 20.746], [9.998, 1.37, 19.338], [2.967, 1.83, 24.943], [2.965, 4.271, 24.894], [6.548, 0.107, 21.312], [2.889, 6.614, 19.44], [9.96, 1.831, 24.942], [2.967, 7.081, 24.943], [6.419, 8.176, 20.469], [6.417, 5.445, 21.372], [6.634, 1.509, 19.785], [3.372, 5.499, 21.23], [6.465, 9.521, 24.891], [8.216, 1.513, 23.117], [4.715, 6.76, 23.124], [2.948, 0.224, 21.063], [9.963, 0.395, 23.416], [6.663, 7.047, 18.641], [6.464, 7.079, 24.942], [9.965, 7.081, 24.941], [4.721, 9.484, 22.93], [4.712, 4.233, 22.934], [2.965, 0.395, 23.415], [3.192, 10.405, 17.501], [8.101, 0.167, 19.1], [1.214, 1.508, 23.132], [4.734, 9.336, 20.754], [4.717, 8.229, 24.515], [5.406, 0.285, 16.247], [2.966, 9.522, 24.884], [8.215, 2.979, 24.511], [2.848, 1.19, 19.146], [4.938, 0.378, 19.33], [8.215, 4.237, 22.929], [6.47, 1.828, 24.94], [8.214, 8.23, 24.516], [9.964, 4.273, 24.887], [6.468, 0.393, 23.415], [5.116, 5.281, 19.318], [7.516, 2.267, 15.222], [8.069, 4.273, 20.923], [8.285, 9.19, 20.682], [1.201, 2.531, 19.265], [1.215, 2.981, 24.52], [6.547, 2.704, 18.043], [2.966, 5.643, 23.42], [9.96, 9.522, 24.888], [3.056, 8.156, 20.929], [6.258, 3.037, 21.033], [8.495, 7.77, 19.035], [10.168, 5.005, 17.723], [4.662, 9.27, 17.13], [10.064, 10.028, 13.024], [7.056, 3.654, 12.96], [0.291, 1.025, 15.508], [9.921, 0.149, 21.135], [7.54, 0.869, 16.756], [3.596, 1.565, 15.641], [0.081, 7.087, 15.786], [3.87, 2.957, 20.202], [0.39, 5.657, 13.366], [8.612, 2.467, 20.322], [4.082, 8.27, 15.921], [8.953, 4.735, 15.444], [4.953, 4.21, 17.192], [3.384, 2.654, 17.549], [4.772, 4.334, 20.845], [9.109, 2.299, 17.684], [4.259, 2.663, 11.634], [1.367, 5.262, 19.538], [5.151, 3.246, 15.172], [1.065, 2.109, 16.662], [1.468, 0.675, 12.77], [0.066, 5.513, 15.185], [1.449, 4.584, 15.798]]}, "structure_after_r2SCAN": {"cell_angstrom": [10.5, 10.5, 30.0], "elements": "O O O O O O O O O O Si O O Si O Si O Si Si Si O O Si O Si Si O O O O O O O O O Si Si Si Si O O O O Si Si Si Si O O O O O O Si O Si Si Si O Si Si O O O Si O O O O O O O O O Hf O O Hf O O O O Hf Hf O Hf Hf O O O O O O O Hf Hf Hf O O O Hf O O O O Hf O O O O O Hf Hf O O O O Hf O O O Hf Hf O O Hf Hf O O O Hf O Hf O O Hf Hf O Hf O Hf O O O O O Mo O O Mo O Tm Tm O O O O O O Tm O Mo O O O O O Tm Mo O", "tags": "11111101011001100110110011000111111010000000110010101101010001010100000021221212222211112112111112211221111222121222221121212211222221111121221111111111111111111111111111", "positions_angstrom": [[3.348, 4.918, 12.645], [2.258, 7.252, 12.141], [8.956, 9.735, 10.615], [0.602, 0.831, 10.521], [9.023, 5.315, 11.438], [9.916, 3.428, 10.116], [4.453, 9.65, 6.818], [5.67, 1.369, 13.214], [8.537, 1.467, 6.37], [7.598, 8.578, 12.559], [3.673, 6.438, 12.107], [7.376, 3.233, 5.057], [0.946, 4.693, 7.059], [3.083, 3.334, 12.378], [5.657, 0.376, 10.742], [6.876, 3.673, 8.98], [5.668, 2.308, 6.582], [4.724, 1.099, 11.891], [0.742, 2.5, 10.286], [7.638, 4.477, 6.098], [7.08, 4.582, 10.25], [7.031, 2.089, 9.35], [7.037, 1.801, 5.842], [3.736, 7.984, 8.878], [7.524, 4.798, 11.793], [10.105, 10.229, 9.628], [4.227, 7.091, 6.471], [0.634, 2.072, 6.65], [2.06, 8.692, 6.952], [9.907, -0.097, 16.084], [2.865, 2.502, 13.725], [4.157, 6.124, 10.588], [3.418, 0.231, 12.183], [0.791, 5.764, 10.568], [10.1, 7.749, 11.846], [10.15, 5.696, 7.082], [9.145, 9.058, 12.12], [1.544, 3.213, 7.388], [5.978, 0.838, 9.229], [6.539, 0.26, 5.465], [0.088, 8.867, 8.784], [5.784, 6.479, 8.447], [7.687, 3.846, 7.596], [4.573, 2.698, 7.708], [6.344, 7.598, 12.115], [4.926, 7.155, 9.624], [0.469, 8.68, 7.202], [9.09, 5.178, 5.957], [6.825, 6.086, 12.414], [5.279, 3.87, 8.622], [4.814, 7.427, 12.776], [10.352, 9.984, 6.426], [1.623, 2.876, 11.608], [6.579, 2.561, 13.93], [9.738, 0.863, 8.557], [0.757, 6.655, 11.95], [5.798, 6.813, 6.84], [9.892, 5.085, 10.08], [4.536, 1.378, 8.664], [9.944, 0.983, 6.956], [3.575, 8.362, 7.288], [7.152, 5.746, 16.82], [6.461, 5.6, 6.011], [1.59, 0.265, 18.83], [6.073, 9.755, 6.682], [6.01, 7.943, 10.55], [9.519, 5.755, 8.576], [6.605, 8.215, 6.53], [3.15, 3.108, 7.047], [6.627, 10.364, 8.097], [1.504, 2.949, 8.976], [10.481, 7.232, 6.685], [5.234, 1.81, 22.731], [3.644, 5.614, 17.372], [1.732, 8.531, 24.121], [1.73, 9.785, 22.538], [1.946, 0.229, 14.872], [6.981, 5.946, 23.02], [5.002, 8.2, 18.361], [1.734, 7.059, 22.733], [6.98, 4.572, 24.491], [8.728, 9.787, 22.538], [10.482, 5.948, 23.021], [5.234, 3.279, 24.122], [1.754, 8.018, 18.835], [10.586, 6.779, 19.19], [8.731, 4.242, 17.125], [10.229, 5.745, 20.855], [8.732, 7.062, 22.731], [10.504, 8.384, 20.612], [10.594, 2.009, 14.176], [1.735, 4.534, 22.541], [6.971, 8.998, 17.017], [8.63, 5.611, 18.782], [2.098, 4.26, 17.557], [1.75, 9.47, 20.378], [10.518, 1.619, 18.955], [3.484, 2.132, 24.548], [3.482, 4.573, 24.499], [7.052, 0.396, 20.935], [3.385, 6.837, 19.058], [10.477, 2.133, 24.548], [3.484, 7.383, 24.549], [6.943, 8.455, 20.09], [6.919, 5.743, 20.975], [7.095, 1.795, 19.405], [3.874, 5.763, 20.833], [6.981, 9.823, 24.496], [8.732, 1.815, 22.722], [5.232, 7.062, 22.729], [3.457, 0.487, 20.712], [10.48, 0.697, 23.022], [7.193, 7.332, 18.219], [6.981, 7.381, 24.548], [10.482, 7.383, 24.547], [5.238, 9.786, 22.536], [5.229, 4.534, 22.54], [3.482, 0.697, 23.021], [3.604, 10.542, 17.253], [8.554, 0.45, 18.767], [1.731, 1.81, 22.738], [5.267, 9.599, 20.391], [5.234, 8.531, 24.12], [5.726, 0.435, 15.92], [3.482, 9.824, 24.49], [8.732, 3.281, 24.117], [3.322, 1.468, 18.828], [5.444, 0.624, 18.955], [8.732, 4.539, 22.535], [6.986, 2.13, 24.545], [8.731, 8.532, 24.122], [10.48, 4.575, 24.492], [6.984, 0.694, 23.02], [5.611, 5.456, 18.936], [7.756, 1.956, 14.814], [8.577, 4.609, 20.533], [8.774, 9.489, 20.305], [1.686, 2.8, 19.05], [1.732, 3.283, 24.125], [7.073, 2.933, 17.66], [3.483, 5.945, 23.025], [10.477, 9.824, 24.493], [3.589, 8.435, 20.518], [6.814, 3.321, 20.676], [9.009, 8.109, 18.642], [10.63, 4.996, 17.34], [5.051, 9.451, 16.795], [10.057, 10.048, 12.962], [7.204, 3.551, 12.754], [0.574, 1.167, 15.602], [10.384, 0.477, 20.752], [7.927, 0.669, 16.433], [3.834, 1.676, 15.448], [0.272, 7.114, 15.672], [4.397, 3.166, 19.924], [0.507, 5.706, 13.266], [9.114, 2.908, 19.653], [4.476, 8.446, 15.584], [9.216, 4.678, 15.222], [5.425, 4.432, 16.791], [3.94, 2.89, 17.352], [5.291, 4.586, 20.481], [9.7, 2.258, 17.082], [4.259, 2.652, 11.475], [1.816, 5.559, 19.123], [5.472, 3.287, 14.934], [1.758, 2.184, 16.569], [1.438, 0.694, 12.771], [0.335, 5.529, 15.095], [1.873, 4.709, 15.507]]}, "notes_on_the_results": {"known_limit": "Where our DFT code holds a lanthanide's 4f shell in the core, it uses pslibrary's PAW files with an added f projector. That projector was set by agreement with VASP, so a repeat in VASP isn't wholly independent. "}, "run_times": ["melt and quench of 2 cells with the learned potential PET-MAD, 64 runs (170 atoms): 2,460 to 6,256 s each on 4 vCPUs (AMD EPYC, Intel Xeon).", "r²SCAN relaxation in our DFT code, 127 runs (170 atoms): 142 to 1,276 s each on 16 vCPUs (AMD EPYC, Intel Xeon).", "HSE06 single point in our DFT code, 4 runs (170 atoms): 620 to 1,234 s each on 16 vCPUs (AMD EPYC, Intel Xeon)."]}